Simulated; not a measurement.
{"fragment": "Al(N(CH3)2)2(acac)", "formula": "AlC9H19N2O2", "abbreviations": {"acac": "acetylacetonate, C5H7O2"}, "face": "NiAl(100)", "about": "Part of a network of reactions for the thermal atomic layer deposition of NiAl on itself. The slab was cut from the crystal at rev-vdW-DF2's lattice (a = 2.881 Å), and is 8.6 Å thick, with its lowest 57% of atoms held and Al outermost. In rev-vdW-DF2 its surface energy is 26% above that of the lowest face that was tried, (110), at chemical potentials midway between those of the film's equilibria with its two neighbouring solids. In rev-vdW-DF2's tests of this slab with Cl, CO and an adatom, a finer k-mesh than the energies' moved an energy of adsorption by up to 0.02 eV (1.4%), a wider cell (where the site was the same) by 0.007 eV (0.4%), and more held layers by 0.03 eV (1.9%), where the percentages are of those energies' mean size.", "method": "Plane-wave PAW DFT. rev-vdW-DF2 made the structures and vibrations, from starts that learned potentials proposed, and r²SCAN+rVV10, optB88-vdW and RPBE are single points on those structures. optB88-vdW is close kin to rev-vdW-DF2, so their agreement shows little, and RPBE has no dispersion, so it binds large fragments too weakly. A star marks what is adsorbed. Each fragment is alone in its cell on a clean face, where a film that grows is crowded and rough. Energies are electronic, with no zero-point energy unless they say so. The slab is Al72Ni54, with its lowest 72 atoms held, in a cell of 1.49 nm² by 27.5 Å, with a dipole correction. Its k-mesh is 2×2 shifted for structures and 3×3 shifted for energies, which are extrapolated from a Gaussian smearing of 0.2 eV. Each energy had a search for lower electronic states. rev-vdW-DF2's also tested for a magnet, and the other methods have spin only where it found one. Free molecules and solids were relaxed in rev-vdW-DF2 too, in cells and meshes of their own, and each method has one cutoff for them and the slab. Atoms count as bonded within 1.22 times the sum of their covalent radii plus 0.1 Å, and hollows of different stacking aren't told apart. Wavenumbers are with the slab held still, so by the reduced mass the stretch of a bond to one of its atoms is too low, by up to about half where that atom is much the lighter.", "search": "The learned potential PET-MAD relaxed 112 starts, which were made by docking it at random sites. It then tried 96 changes to the lowest. Another learned potential relaxed 144 more starts. DFT relaxed 4 of the proposed structures.", "known_errors": ["Against 9 binding energies of H, O and small molecules on Ru, Rh and Ir, derived from measurements, the mean absolute error was 0.33 eV (29% of the mean size) in rev-vdW-DF2, 0.49 (43%) in r²SCAN+rVV10, 0.33 (29%) in optB88-vdW and 0.29 (25%) in RPBE. In rev-vdW-DF2, all of them were too strong. RPBE's error is mostly that of NH₃ and two alkanes, which it binds too weakly or not at all. In rev-vdW-DF2, 7 differences between them of over 0.2 eV (0.61 on average) were 25% off, and 100% had the right sign. So rev-vdW-DF2 missed our pass mark (0.2 eV and 25%, with differences under 50% off and 85% right in sign). Trends between faces are barely tested. No measured case had a halogen, a precursor or a large ligand, or was on Mo or a compound.", "In all 26 whole reactions that were checked against tabulated enthalpies (of metal halides, carbonyls and RuO₄), all four methods put the way from the gaseous precursor to the film too far uphill, by a mean 1.6 to 1.9 eV a molecule (47% to 57% of the mean size). Their spread doesn't show this error, and how it's shared among the steps is unknown.", "A random 75 early fragments were searched again, about three times as hard and from another seed. In rev-vdW-DF2 that found a state over 0.1 eV lower (3% of a mean formation energy) in 6 of them, by at most 0.8 eV. The larger ones among them had had about 50 to 65 starts on PET-MAD, where later ones have 112."], "first_starts_that_became_something_else_on_PET-MAD": {"Al(N(CH3)2)(acac)* + N(CH3)2*": 2, "AlO(N(CH3)2)2* + CH3CCHC(CH3)O*": 1, "Al(cyclo[C(CH3)(O)C(CH3)(O)CH])(N(CH3)2)2*": 1, "AlO(CH3CCHC(CH3)O)(N(CH3)2)2*": 1}, "adsorption_energy_eV": {"reaction": "Al(N(CH3)2)2(acac)(g) → Al(N(CH3)2)2(acac)*", "rev-vdW-DF2": -4.11, "r²SCAN+rVV10": -4.47, "optB88-vdW": -4.27, "RPBE": -1.6, "range": "2.87 eV, 79% of their mean size (0.36 eV without RPBE)", "signs": "agree"}, "formation_energy_eV": {"reaction": "Al(solid) + 9 CH4(g) + 2 H2O(g) + 2 NH3(g) → Al(N(CH3)2)2(acac)* + 13.5 H2(g)", "rev-vdW-DF2": 2.69, "r²SCAN+rVV10": 3.42, "optB88-vdW": 2.06, "RPBE": 7.27, "range": "5.21 eV, 135% of their mean size (1.36 eV without RPBE)", "signs": "agree"}, "desorption": {"about": "Whole, by detailed balance with an ideal gas, assuming that every collision sticks with no barrier, on 15 sites a nm². It may react sooner. The adsorbate's atoms vibrate harmonically on a rigid slab, with imaginary modes and those under 50 cm⁻¹ raised to that, which understates the entropy of what is loosely bound.", "°C": [200, 300, 400], "rev-vdW-DF2_zero_point_change_on_adsorbing_eV": -0.0, "free_energy_of_adsorption_at_10_Pa_eV": {"rev-vdW-DF2": [-2.39, -2.03, -1.67], "r²SCAN+rVV10": [-2.75, -2.39, -2.03], "optB88-vdW": [-2.55, -2.19, -1.83], "RPBE": [0.12, 0.48, 0.84]}, "log10_rate_constant_per_s": {"rev-vdW-DF2": [-21.7, -14.1, -8.8], "r²SCAN+rVV10": [-25.5, -17.3, -11.5], "optB88-vdW": [-23.4, -15.5, -10.0], "RPBE": [5.1, 8.0, 10.0], "range": [30.6, 25.3, 21.5], "range_without_RPBE": [3.8, 3.2, 2.7]}}, "in_rev-vdW-DF2": {"bonded": "Al to 4 Al; C to 1 Al; O to 1 Al (×2); N to 1 Al", "bonds_to_the_slab_Å": {"Al1–Al(s)": [2.95, 2.97, 3.09, 3.14], "C6–Al(s)": [2.14], "O7–Al(s)": [1.81], "O15–Al(s)": [1.89], "N29–Al(s)": [1.99]}, "own_bonds_Å": {"C2–C6": 1.52, "Al1–O7": 1.96, "C6–O7": 1.49, "C6–C8": 1.47, "C8–C10": 1.36, "C10–C11": 1.49, "Al1–O15": 1.93, "C10–O15": 1.4, "Al1–N20": 1.82, "C16–N20": 1.45, "N20–C21": 1.44, "Al1–N29": 2.09, "C25–N29": 1.48, "N29–C30": 1.48}, "bader_charge_e": -2.09, "bader_charges_e": {"Al1": 2.16, "C2": 0.03, "C6": -0.1, "O7": -1.41, "C8": -0.09, "C10": 0.35, "C11": 0.03, "O15": -1.43, "C16": 0.35, "N20": -1.37, "C21": 0.37, "C25": 0.28, "N29": -1.46, "C30": 0.28}, "work_function_eV": {"clean": 4.24, "with_it": 3.71}, "largest_move_of_a_slab_atom_Å": 0.19, "wavenumbers_cm-1": "50 76 80 88 92 109 134 141 152 168 186 196 205 211 219 227 236 249 258 267 270 282 286 298 319 340 353 381 382 423 441 458 495 504 536 580 611 699 738 832 861 876 924 972 989 1002 1006 1010 1044 1057 1068 1080 1083 1121 1128 1143 1162 1167 1190 1250 1276 1342 1356 1374 1393 1400 1404 1411 1412 1414 1418 1420 1423 1427 1433 1438 1449 1454 1470 1576 2803 2829 2849 2857 2860 2868 2899 2910 2948 2949 2955 2974 2977 2982 2986 2990 3024 3026 3055", "poses_and_their_eV_above_it_on_the_structures_mesh": [["Al to 4 Al; C to 1 Al; O to 1 Al (×2); N to 1 Al", 0.0], ["Al to 1 Al; O to 1 Al (×2); C to 1 Al; N to 1 Al", 0.01], ["Al to 1 Al; C to 1 Al; O to 1 Al (×2); N to 1 Al", 0.01], ["Al to 4 Al and 1 Ni; C to 1 Al; O to 1 Al (×2); N to 1 Al (×2)", 0.33]], "structure_Å": "Al1 0.00 0.00 2.25; C2 -0.86 -3.80 2.97; H3 -0.59 -3.30 3.91; H4 -1.64 -4.54 3.17; H5 0.03 -4.33 2.59; C6 -1.34 -2.79 1.93; O7 -0.23 -1.85 1.65; C8 -2.54 -2.08 2.40; H9 -3.29 -2.70 2.90; C10 -2.80 -0.74 2.37; C11 -3.91 -0.07 3.11; H12 -4.67 -0.79 3.43; H13 -4.39 0.71 2.50; H14 -3.50 0.43 4.01; O15 -1.88 0.16 1.82; C16 1.44 -1.27 4.34; H17 1.13 -2.03 5.08; H18 1.80 -1.80 3.44; H19 2.30 -0.73 4.78; N20 0.34 -0.38 4.00; C21 -0.18 0.28 5.17; H22 -0.48 -0.47 5.94; H23 0.55 0.96 5.67; H24 -1.08 0.87 4.94; C25 1.32 2.51 2.81; H26 2.18 1.94 2.42; H27 1.52 3.59 2.64; H28 1.24 2.33 3.89; N29 0.07 2.09 2.13; C30 -1.03 2.83 2.78; H31 -1.03 2.66 3.87; H32 -0.90 3.93 2.63; H33 -2.00 2.54 2.38; Al(s) 0.12 2.34 0.16; Al(s) 2.08 0.21 0.14; Al(s) -2.02 0.34 -0.06; Al(s) 0.14 -1.73 -0.13; Al(s) -1.87 -3.67 0.06"}, "run_times": ["a search for a fragment's poses with the learned potential PET-MAD (159 atoms): 1,240 s on 16 vCPUs (AMD EPYC).", "relaxations with a learned potential, and not DFT (159 atoms): 24 s on one shared H100.", "rev-vdW-DF2 relaxation of a slab, 5 runs (126 to 159 atoms): 69 to 784 s each on 16 vCPUs (Intel Xeon).", "rev-vdW-DF2 single point on a slab, with a search for lower electronic states, 4 runs (126 to 159 atoms): 41 to 721 s each on 16 vCPUs (AMD EPYC).", "r²SCAN+rVV10 single point on a slab, with a search for lower electronic states, 2 runs (126 to 159 atoms): 311 to 478 s each on 16 vCPUs (Intel Xeon).", "optB88-vdW single point on a slab, with a search for lower electronic states, 2 runs (126 to 159 atoms): 98 to 259 s each on 16 vCPUs (AMD EPYC, Intel Xeon).", "RPBE single point on a slab, with a search for lower electronic states, 2 runs (126 to 159 atoms): 79 to 196 s each on 16 vCPUs (AMD EPYC, Intel Xeon).", "rev-vdW-DF2 force constants of an adsorbate by finite differences in the DFT code, 6 runs (159 atoms): 800 to 1,426 s each on 16 vCPUs (AMD EPYC, Intel Xeon)."]}